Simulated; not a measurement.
{"formula": "Be2SnGeAs4", "space_group": "I-4", "property": "dielectric response", "method": {"name": "r²SCAN perturbation theory, at 0 K", "program": "dft", "known_error": "In our tests against measurements, in r²SCAN, electronic permittivities of main-group and closed-shell compounds were typically 4% too high (65 crystals), and static ones under 20 were 4% off (85, mostly measured at room temperature)."}, "notes": ["In our tests on crystals that have gaps under 1.5 eV and no Pb or Bi, the electronic permittivity was up to 40% off.", "The indices and the reflectance, at normal incidence, hold well below the gap and above the vibrations, and the polarisability is by Clausius and Mossotti's relation. A single permittivity is a mean over directions, and the single index and the reflectance follow from the mean electronic permittivity. The principal indices are listed lowest first, and the birefringence is their spread.", "Tensors have x along a and y in the plane of a and b, and a Born tensor is that of the atom at its site's listed position, with a row for each direction of the field. An element's sites are numbered in the structure's order.", "The listed frequencies are harmonic, at Γ and transverse, with each degenerate set given once. Stability away from Γ wasn't calculated.", "The static permittivity is for a cell that keeps its shape, so it leaves out any part from a piezoelectric strain.", "The values leave out spin–orbit coupling.", "The remaining notes are on the crystal's structure and ground state.", "With spin–orbit coupling a gap in r²SCAN is usually too narrow, so it needn't be nearer the real one than the gap without."], "caution": "Some of these results are doubtful; see the notes after them.", "values": {"static_permittivity": 12.8, "electronic_permittivity": 11.4, "ionic_permittivity": 1.48, "refractive_index": 3.37, "principal_refractive_indices": [3.329, 3.394, 3.394], "birefringence": 0.065, "reflectance_below_the_gap": 0.294, "electronic_polarisability_Å3_per_formula_unit": 31.1, "static_permittivity_tensor": [[12.9, 0, 0], [0, 12.9, 0], [0, 0, 12.8]], "electronic_permittivity_tensor": [[11.5, 0, 0], [0, 11.5, 0], [0, 0, 11.1]], "born_charges_e": [{"site": "Be1", "mean": 1.03, "tensor": [[0.89, 0.36, 0], [-0.36, 0.89, 0], [0, 0, 1.31]]}, {"site": "Be2", "mean": 1.17, "tensor": [[1.23, -0.42, 0], [0.42, 1.23, 0], [0, 0, 1.07]]}, {"site": "Sn", "mean": 2.17, "tensor": [[2.11, -0.39, 0], [0.39, 2.11, 0], [0, 0, 2.29]]}, {"site": "Ge", "mean": 1.91, "tensor": [[1.88, 0.6, 0], [-0.6, 1.88, 0], [0, 0, 1.97]]}, {"site": "As", "mean": -1.57, "tensor": [[-1.39, 0.05, 0.02], [0.13, -1.66, -0.27], [-0.07, -0.51, -1.66]]}], "infrared_active_frequencies_cm-1": [92, 122, 142, 145, 236, 244, 256, 258, 455, 497, 507, 540], "permittivity_that_each_adds": [0.06, 0.17, 0.14, 0.18, 0.1, 0.02, 0.09, 0.24, 0.1, 0.21, 0.09, 0.07], "other_optical_frequencies_cm-1": [187, 197, 219], "highest_polar_longitudinal_frequency_cm-1": 546}, "structure": {"cell": {"a": 5.509, "c": 11.079}, "sites": [["Be", "2a", 0, 0, 0], ["Be", "2c", 0, 0.5, 0.25], ["Sn", "2b", 0, 0, 0.5], ["Ge", "2d", 0, 0.5, 0.75], ["As", "8g", 0.21, 0.2363, 0.1298]], "relaxed_in": "r²SCAN", "starting_structure": "a calculated one from the Open Quantum Materials Database"}, "ground_state": {"method": "r²SCAN", "program": "dft", "energy_above_hull_meV_per_atom": 11, "magnetic_order": "none"}, "notes_on_the_results": {"notes": ["The k-mesh may be coarse for the vibrations. It wasn't refined further, since a small error in their forces would change the static permittivity by under 4%.", "The least direct gap is only 1.23 eV in r²SCAN, whose gaps are usually too narrow, so the electronic permittivity and the figures that follow from it may be too large. In our tests r²SCAN's ε∞ was 7% above measurement in GaAs, but 29% in Cu₂O, whose band edge has d states.", "Of the 1.48 that the ions add to the mean permittivity, 0.24 comes from the vibration at 258 cm⁻¹ (kinetic energy 58% Ge and 39% As), 0.21 from that at 497 cm⁻¹ (92% Be) and 0.18 from that at 145 cm⁻¹ (84% As). The lowest vibration that adds 0.1 or more is at 122 cm⁻¹ (47% As and 45% Sn), and adds 0.17. The polar vibrations' mean frequency, weighted by what each adds and taken over inverse squares, is 199 cm⁻¹. That leaves out those under 122 cm⁻¹, which together add only 0.06.", "The lowest optical vibration's kinetic energy is 49% As, 31% Sn and 18% Ge, and the highest one's 94% Be.", "The remaining notes are on the crystal's structure and ground state.", "At its size, the gap in r²SCAN is typically 20 to 40% too narrow, by our tests, and can be under half the real one."]}, "run_times": {"this_property": ["r²SCAN DFPT Γ-point phonons, permittivity and Born charges with their ground state (8 atoms, 128 k-points, 432-point k-mesh for the density and further k-points of its own for the field's response): 59 s on 16 vCPUs (AMD EPYC)."]}}